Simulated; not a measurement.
{"formula": "V9Ga2Sn", "space_group": "Pmmm", "property": "Mössbauer parameters", "of": {"nucleus": "119Sn"}, "method": {"name": "r²SCAN", "program": "dft", "known_error": "In our tests its isomer shifts missed 27 measured ones by 0.12 mm/s on average, and its splittings were typically a quarter off, and too large for tin(II)."}, "notes": ["The parameters are for atoms at rest. Velocities are for the γ ray of 23.87 keV. The splitting has the sign of eQVzz, for the excited level's tabulated quadrupole moment Q of −132 mb (Stone, IAEA, INDC(NDS)-0833, 2021).", "The hyperfine field rests on the calculated magnetic order, leaves out its orbital and dipolar parts, and isn't given as a value. At Sb in Pd₂MnSb it was 15% too large (Phys. Rev. C 13, OSTI 7362589).", "The isomer shift is against CaSnO₃ or SnO₂, from the density at the nucleus by a straight line that is fitted to the measured shifts of 27 sites. How well it ranks similar crystals hasn't been tested.", "Spin–orbit coupling is left out, which can move the gradients at and beside Sn. In our tests it moved some heavy elements' by next to nothing, and Bi's in Bi₂Se₃ by over half.", "The gradients are those of the magnetic state, whose order, uneven filling of the orbitals or slight distortion can give a site a gradient or an asymmetry that the structure's symmetry forbids.", "The remaining notes are on the crystal's structure and ground state.", "r²SCAN can give a metal moments that are too large, or that the real one lacks, and can choose the wrong order."], "caution": "The crystal's structure or ground state is in some doubt; see the notes after the results.", "structure": {"cell": {"a": 4.877, "b": 4.889, "c": 14.443}, "sites": [["V", "2i", 0.2408, 0, 0], ["V", "2n", 0, 0.2424, 0.5], ["V", "2t", 0.5, 0.5, 0.0808], ["V", "2t", 0.5, 0.5, 0.2432], ["V", "2t", 0.5, 0.5, 0.4177], ["V", "4u", 0, 0.2416, 0.1596], ["V", "4w", 0.2555, 0, 0.3322], ["Ga", "1d", 0.5, 0, 0.5], ["Ga", "1e", 0, 0.5, 0], ["Ga", "2s", 0.5, 0, 0.1654], ["Sn", "2r", 0, 0.5, 0.3301]], "relaxed_in": "r²SCAN", "starting_structure": "a calculated one from the Materials Project"}, "values": {"sites": {"Sn": {"isomer_shift_mm_per_s": 1.47, "quadrupole_splitting_mm_per_s": -0.11, "Vzz_1e21_V_per_m2": 1.2, "asymmetry": 0.68, "Vzz_axis": "along c", "contact_hyperfine_field_T": null}}}, "ground_state": {"method": "r²SCAN", "program": "dft", "energy_above_hull_meV_per_atom": 46, "magnetic_order": "antiferromagnetic"}, "notes_on_the_results": {"notes": ["At Sn the calculation gives a contact hyperfine field of zero.", "By Löwdin's projections, Sn's valence shell holds 1.33 s and 3.41 p electrons, of which the p orbital along the axis of Vzz holds 1.13 electrons, and the two across it 1.14 each on average. These counts move charge from anions to cations, so they compare only between sites with like neighbours, and to about 0.03 electron. In our tests an imbalance of under 0.2 electron followed the gradient poorly. In a few test crystals an s electron was worth about +3.6 mm/s of shift, and a p electron −0.4.", "The remaining notes are on the crystal's structure and ground state.", "In its magnetic order, a distortion shifts atoms by up to 0.04 Å, which is averaged out in the structure that is given."]}, "run_times": {"this_property": ["r²SCAN single point with electric field gradients, 2 runs (48 atoms, spin-polarised): 6.3 min (72 k-points) and 7.0 min (144 k-points) on 16 vCPUs.", "r²SCAN single point (48 atoms, 128 k-points, spin-polarised): 14 min on 16 vCPUs (Intel Xeon).", "Together these used 7.2 vCPU-hours."]}}